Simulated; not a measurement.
{"formula": "ScAlPo3", "space_group": "Ama2", "property": "relaxed structure and formation energy", "method": {"name": "r²SCAN+rVV10", "program": "our DFT code", "known_error": "On layered crystals in our tests, it missed measured formation enthalpies by 0.08 eV per atom and volumes by 1.9% on average."}, "notes": ["A learned potential took the relaxation's first steps, and DFT finished it. No distortion of lower symmetry was looked for, except any that an order of spins or orbitals brings, so the crystal may be unstable against one.", "The values with spin–orbit coupling rest on a further run, with no atom moved. All the others leave it out. In our tests on six compounds, our DFT code and VASP differed by 0.01 eV per atom on average in the coupling's effect on the formation energy. The states at the Fermi level that it has with the coupling are averaged over about 0.1 eV.", "The hull is built from a list of measured and predicted phases of these elements, in the same method. Most of those were relaxed by a learned potential and then loosely by DFT, which in a few left the potential's cell as it was.", "In our tests the cohesive energies of 22 transition metals missed by 0.4 eV per atom on average, and a compound carries its elements' errors in proportion.", "Without spin–orbit coupling, which lowers free atoms of Tl, Pb, Bi and Po, the cohesive energy is too high.", "The density takes Po's mass number as 209.", "A label such as Po1 counts that element's sites, in the structure's order.", "Our list of phases has no other structure of this formula, so none was compared.", "Nearly all the compounds of Po from which the hull is built are copies of like elements' compounds, so a missing competing phase is likelier than usual.", "Polonium has no stable isotope, so this crystal is radioactive.", "Without spin–orbit coupling, the gap in r²SCAN+rVV10 of a compound of Pb, Bi or Po can be far wider than the real one, as it is in PbTe and Bi₂Te₃.", "With spin–orbit coupling a gap in r²SCAN+rVV10 is usually too narrow, so it needn't be nearer the real one than the gap without."], "caution": "Some of these results are doubtful; see the notes after them.", "values": {"formation_energy_eV_per_atom": -0.668, "energy_above_hull_meV_per_atom": 26, "cohesive_energy_eV_per_atom": 3.73, "band_gap_eV": 0.56, "gap_is_direct": false, "least_direct_gap_eV": 0.67, "density_g_per_cm3": 6.51, "volume_Å3_per_atom": 35.66, "magnetic_order": "none", "formation_energy_with_spin_orbit_eV_per_atom": -0.552, "band_gap_with_spin_orbit_eV": 0.0, "states_at_fermi_level_with_spin_orbit_per_eV_per_atom": 0.07, "dimensions_of_bonding": 2, "is_polar": true, "nearest_neighbours_Å": {"Al–Po": 2.68, "Sc–Po": 2.98}, "neighbours": {"Sc": "6 Po (2 at 2.98, 1 at 3.00 and 3 at 3.05 Å) [octahedron, angles 86 to 94°]", "Al": "4 Po (1 at 2.68, 1 at 2.74 and 2 at 2.75 Å) [tetrahedron, angles 102 to 129°]", "Po1": "2 Al at 2.75 Å and 1 Sc at 3.00 Å", "Po2": "1 Al at 2.74 Å and 3 Sc at 3.05 Å", "Po3": "1 Al at 2.68 Å and 2 Sc at 2.98 Å"}, "shortest_distances_of_other_pairs_Å": {"Sc–Al": 3.74, "Po–Po": 3.97}, "lowest_mixture_of_other_formulas": [{"formula": "Al2Po3", "space_group": "P2_1/c", "share_of_atoms": 0.5, "formation_energy_eV_per_atom": -0.274, "structure_is_by_analogy": true}, {"formula": "Sc2Po3", "space_group": "P-1", "share_of_atoms": 0.5, "formation_energy_eV_per_atom": -1.115, "structure_is_by_analogy": true}], "energy_above_that_mixture_meV_per_atom": 26}, "structure": {"cell": {"a": 4.261, "b": 23.741, "c": 7.05}, "sites": [["Sc", "4b", 0.25, 0.1693, 0], ["Al", "4b", 0.25, 0.3709, 0.0851], ["Po", "4b", 0.25, 0.0706, 0.734], ["Po", "4b", 0.25, 0.2695, 0.2694], ["Po", "4b", 0.25, 0.392, 0.7111]], "relaxed_in": "r²SCAN+rVV10", "before_relaxation": {"source": "a guess, made by putting other elements into another crystal's structure, with its cell estimated from like compounds, by learned potentials and a fit to DFT's volumes", "space_group": "Ama2", "cell": {"a": 4.295, "b": 25.309, "c": 7.142}, "sites": [["Sc", "4b", 0.25, 0.1745, 0], ["Al", "4b", 0.25, 0.3671, 0.0826], ["Po", "4b", 0.25, 0.0801, 0.7288], ["Po", "4b", 0.25, 0.2716, 0.2599], ["Po", "4b", 0.25, 0.3823, 0.712]]}}, "notes_on_the_results": {"notes": ["With a gap as narrow as this crystal's, r²SCAN+rVV10 can put the wrong valley lowest, as it does in Ge.", "The strongest bonds, judged by their lengths, form layers, and the shortest contact between those is Po–Po at 3.97 Å.", "The formation energy is relative to hcp Sc (ferromagnetic in r²SCAN+rVV10, unlike the real metal; the moments lower that metal by about 40 meV per Sc atom), fcc Al and simple cubic Po.", "No moments survive from a start with parallel spins.", "The band gap is indirect, from Γ to the zone-boundary point k = (0, 1, 0). At their nearest, the two edges' k-points lie 0.26 Å⁻¹ apart. The least direct gap lies at a point near k = (0, 0.33, 0). Here k is in the reciprocal axes of the conventional cell.", "With spin–orbit coupling it has no gap, as the valence and conduction bands overlap by at least 0.02 eV."]}, "run_times": {"relaxation_and_ground_state": ["The learned potential PET-MAD, first guess at the structure, which DFT may not use (10 atoms): 9 s on 4 vCPUs (AMD EPYC).", "Our DFT code, r²SCAN+rVV10 single point, 3 runs (10 atoms): from 66 s (36 k-points) to 2.7 min (32 k-points, spin-polarised) on 4 vCPUs (Intel Xeon), summing to 6.3 min.", "Our DFT code, r²SCAN+rVV10 relaxation, 2 runs (10 atoms): 44 s (112 k-points, 2 steps) and 11 min (48 k-points, 29 steps) on 16 vCPUs (Intel Xeon).", "Our DFT code, r²SCAN+rVV10 single point with band energies (10 atoms, 60 k-points, bands at 91 k-points): 51 s on 16 vCPUs (Intel Xeon).", "Our DFT code, r²SCAN+rVV10 single point with band energies (10 atoms, 60 k-points, bands at 25 k-points): 2.4 min on 4 vCPUs (Intel Xeon).", "Our DFT code, r²SCAN+rVV10+SOC single point with band energies (10 atoms, 36 k-points, bands at 12 k-points): 1.7 min on 16 vCPUs (Intel Xeon).", "Our DFT code, r²SCAN+rVV10+SOC single point with density of states (10 atoms, 60 k-points, 480-point k-mesh for the density of states): 9.0 min on 16 vCPUs (Intel Xeon).", "Together these used 6.9 vCPU-hours."]}}